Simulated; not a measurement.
{"formula": "CuSbO3F", "space_group": "P-1", "property": "phonon spectrum", "method": {"name": "harmonic phonons by finite displacements in r²SCAN", "program": "The DFT code for the forces and phonopy 4.13 for the interpolation, with our own scripts for the force constants and sums", "known_error": "In our tests of r²SCAN on magnetic insulators, mostly with a U, the highest optical frequency at Γ, without any longitudinal shift, was typically 1% from the measured one and at worst 35% (17 crystals), and the entropy, which lacks the spins' part, up to 22% too low (4)."}, "notes": ["The force constants are from frozen waves at 8 distinct wavevectors, on a superlattice that is at least 7 Å across.", "The LO–TO splitting is from Born charges and ε∞ found by perturbation theory with PBEsol+U, on the crystal as relaxed in PBEsol+U, with a U of 7 eV on Cu, so the longitudinal modes and the highest frequency are less sure than the rest.", "The optical frequencies at Γ are without the shift of the longitudinal modes.", "On a superlattice under 10 Å across the displacements may be off by 5% or more, since it has few of the long waves on which they rest.", "The sums over the modes are given whether or not the crystal survives to each temperature, and leave out anharmonicity, thermal expansion and the spins' part.", "An instability between the calculated wavevectors could be missed, as could a weak one to a uniform strain.", "The Debye temperature is that of a Debye spectrum with the same mean frequency, and can lie far from the usual one, which rests on the sound waves.", "The dispersion's lines are in the reciprocal axes of the conventional cell, and run from Γ up to the wave that doubles the primitive cell. A point with * is interpolated, which is least sure for the lowest branches, and can make a real mode imaginary. At ζ = 0 the longitudinal modes have their shift for that direction. On a superlattice under 10 Å across, a low mode with * can be off by half or more, as one was in our test of HfVGe.", "Wavevectors q are in the reciprocal axes of the conventional cell.", "The values leave out spin–orbit coupling.", "The remaining notes are on the crystal's structure and ground state.", "r²SCAN can choose the wrong magnetic order, or give one to a crystal that really has none."], "caution": "The crystal's structure or ground state is in some doubt; see the notes after the results.", "structure": {"cell": {"a": 3.876, "b": 6.641, "c": 6.664, "alpha": 59.33, "beta": 83.22, "gamma": 79.62}, "sites": [["Cu", "2i", 0.2298, 0.3465, 0.2003], ["Sb", "2i", 0.2404, 0.185, 0.7784], ["O", "2i", 0.1688, 0.4036, 0.894], ["O", "2i", 0.2483, 0.9101, 0.1338], ["O", "2i", 0.2917, 0.371, 0.4567], ["F", "2i", 0.3428, 0.8952, 0.7368]], "relaxed_in": "r²SCAN", "starting_structure": "a calculated one from the Open Quantum Materials Database"}, "values": {"has_imaginary_modes": false, "highest_frequency_cm-1": 856, "optical_frequencies_at_gamma_cm-1": [110, 116, 135, 142, 147, 174, 178, 180, 186, 209, 235, 247, 256, 285, 291, 301, 323, 339, 362, 402, 415, 426, 460, 473, 486, 534, 555, 573, 662, 735, 749, 808, 811], "highest_longitudinal_frequency_at_gamma_cm-1": 856, "frequencies_at_zone_boundary_cm-1": {"q = (0, 1/2, 1/2)": [35, 88, 93, 110, 112, 132, 143, 150, 157, 189, 193, 206, 208, 238, 253, 266, 284, 286, 293, 315, 326, 361, 415, 428, 430, 458, 466, 505, 513, 569, 577, 693, 749, 752, 813, 833], "q = (0, 0, 1/2)": [47, 52, 94, 103, 118, 124, 144, 147, 150, 181, 200, 211, 228, 230, 234, 269, 277, 298, 304, 316, 333, 356, 383, 412, 449, 463, 485, 488, 546, 555, 575, 686, 745, 750, 799, 852], "q = (0, 1/2, 0)": [57, 79, 83, 93, 114, 124, 129, 152, 171, 178, 182, 211, 214, 216, 263, 274, 286, 287, 295, 320, 342, 371, 398, 407, 435, 469, 497, 522, 558, 561, 572, 677, 738, 749, 809, 820], "q = (1/2, 0, 1/2)": [80, 91, 109, 119, 136, 141, 155, 159, 171, 194, 205, 214, 238, 253, 274, 278, 288, 290, 313, 336, 347, 385, 391, 402, 412, 439, 449, 469, 510, 547, 650, 703, 720, 750, 806, 820], "q = (1/2, 1/2, 0)": [83, 92, 98, 109, 130, 130, 142, 161, 180, 192, 197, 221, 230, 239, 240, 254, 295, 296, 350, 355, 366, 372, 402, 409, 428, 432, 449, 475, 505, 541, 649, 707, 725, 737, 804, 808], "q = (1/2, 0, 0)": [83, 85, 110, 122, 131, 132, 145, 156, 170, 182, 208, 223, 235, 240, 266, 276, 298, 299, 332, 336, 362, 375, 410, 415, 424, 427, 455, 466, 511, 534, 645, 714, 721, 740, 804, 806], "q = (1/2, 1/2, 1/2)": [92, 97, 101, 116, 127, 133, 153, 156, 184, 194, 204, 212, 225, 233, 258, 267, 294, 314, 320, 345, 359, 373, 405, 409, 418, 434, 441, 470, 503, 552, 653, 694, 732, 746, 803, 820]}, "dispersion_cm-1": {"(ζ, 0, 0)": {"ζ = 0": [0, 0, 0, 113, 116, 142, 147, 156, 174, 178, 180, 188, 209, 247, 256, 257, 286, 291, 301, 337, 355, 362, 402, 415, 427, 460, 478, 486, 548, 555, 654, 679, 735, 749, 808, 811], "ζ = 1/4*": [57, 64, 97, 108, 121, 141, 149, 164, 174, 185, 194, 207, 225, 234, 249, 266, 275, 296, 336, 345, 349, 364, 405, 415, 427, 450, 457, 493, 516, 542, 649, 697, 733, 744, 806, 809], "ζ = 1/2": [83, 85, 110, 122, 131, 132, 145, 156, 170, 182, 208, 223, 235, 240, 266, 276, 298, 299, 332, 336, 362, 375, 410, 415, 424, 427, 455, 466, 511, 534, 645, 714, 721, 740, 804, 806]}, "(0, ζ, 0)": {"ζ = 0": [0, 0, 0, 112, 116, 142, 144, 147, 175, 178, 180, 193, 209, 235, 247, 257, 291, 293, 301, 323, 362, 365, 406, 415, 441, 460, 486, 532, 554, 555, 573, 677, 735, 749, 808, 819], "ζ = 1/4*": [34, 42, 69, 102, 118, 131, 138, 150, 170, 177, 188, 197, 214, 223, 255, 268, 287, 288, 302, 319, 353, 369, 400, 414, 436, 465, 489, 529, 554, 559, 572, 677, 736, 749, 808, 819], "ζ = 1/2": [57, 79, 83, 93, 114, 124, 129, 152, 171, 178, 182, 211, 214, 216, 263, 274, 286, 287, 295, 320, 342, 371, 398, 407, 435, 469, 497, 522, 558, 561, 572, 677, 738, 749, 809, 820]}, "(0, 0, ζ)": {"ζ = 0": [0, 0, 0, 111, 116, 138, 142, 147, 178, 180, 180, 186, 209, 239, 247, 257, 290, 291, 301, 324, 339, 362, 407, 415, 438, 460, 486, 495, 543, 555, 575, 681, 735, 749, 808, 856], "ζ = 1/4*": [28, 36, 87, 104, 114, 129, 141, 144, 157, 181, 190, 196, 217, 235, 246, 262, 283, 299, 302, 319, 346, 350, 395, 415, 448, 454, 485, 494, 544, 555, 575, 684, 740, 749, 803, 854], "ζ = 1/2": [47, 52, 94, 103, 118, 124, 144, 147, 150, 181, 200, 211, 228, 230, 234, 269, 277, 298, 304, 316, 333, 356, 383, 412, 449, 463, 485, 488, 546, 555, 575, 686, 745, 750, 799, 852]}}, "density_of_states": {"bin_width_cm-1": 50, "percent_of_modes": [1, 6, 11, 11, 10, 10, 7, 6, 9, 6, 5, 2, 2, 3, 5, 1, 5, 0]}, "mean_frequency_cm-1": 354, "mean_frequency_by_element_cm-1": {"Cu": 210, "Sb": 225, "O": 464, "F": 296}, "debye_temperature_of_the_mean_frequency_K": 679, "widest_gap_cm-1": 41, "branch_groups": [{"branches": 34, "range_cm-1": [0, 758], "kinetic_energy_percent": {"O": 48, "F": 18, "Cu": 18, "Sb": 17}}, {"branches": 2, "range_cm-1": [799, 856], "kinetic_energy_percent": {"O": 92}}], "zero_point_energy_meV_per_atom": 65.8, "vibrational_free_energy_meV_per_atom": {"50 K": 66, "100 K": 64, "200 K": 54, "298 K": 37, "600 K": -52, "1000 K": -225}, "vibrational_entropy_J_per_K_mol_atoms": {"50 K": 1.4, "100 K": 5.1, "200 K": 13.3, "298 K": 20.3, "600 K": 35.2, "1000 K": 47.4}, "isochoric_heat_capacity_J_per_K_mol_atoms": {"50 K": 3.1, "100 K": 8.3, "200 K": 15.4, "298 K": 19.2, "600 K": 23.1, "1000 K": 24.2}, "isochoric_specific_heat_at_298_K_J_per_g_K": 0.456, "mean_on_site_force_constant_N_per_m": {"Cu": 231, "Sb": 535, "O": 249, "F": 113}, "rms_displacement_along_one_axis_at_298_K_Å": {"Cu": 0.088, "Sb": 0.07, "O": 0.094, "F": 0.102}, "rms_displacement_along_one_axis_at_0_K_Å": {"Cu": 0.042, "Sb": 0.031, "O": 0.057, "F": 0.061}, "rms_displacement_by_axis_at_298_K_Å": {"Cu": {"a": 0.1, "b": 0.087, "c": 0.069}, "Sb": {"a": 0.067, "b": 0.073, "c": 0.061}, "O": {"a": 0.104, "b": 0.095, "c": 0.079}, "F": {"a": 0.105, "b": 0.088, "c": 0.098}}}, "ground_state": {"method": "r²SCAN", "program": "dft", "energy_above_hull_meV_per_atom": 112, "magnetic_order": "antiferromagnetic"}, "notes_on_the_results": {"notes": ["The zone's boundary is listed only where a wave doubles the cell. The softest mode there has 68% of its kinetic energy on Sb and 26% on O.", "The forces are those of its calculated antiferromagnetic order at 0 K.", "The remaining notes are on the crystal's structure and ground state.", "Without a U, the gap in r²SCAN of a compound with moments on an open d shell can be several times too narrow."]}, "run_times": {"this_property": ["r²SCAN single point, 163 runs (spin-polarised): from 16 s (24 atoms, 128 k-points) to 2.0 min (48 atoms, 64 k-points) on 16 vCPUs, summing to 2.2 h.", "PBEsol+U single point, 4 runs (24 atoms, spin-polarised): from 8 s (48 k-points) to 43 s (192 k-points) on 16 vCPUs, summing to 87 s.", "PBEsol+U single point, 2 runs (24 atoms, 3×3×3 k-mesh, spin-polarised, light settings): 10 s each on 4 vCPUs (AMD EPYC).", "PBEsol+U search for the lowest filling of the orbitals, 2 runs (24 atoms, 12 k-points, spin-polarised, light settings): 8 to 13 s each on 4 vCPUs (AMD EPYC).", "PBEsol+U relaxation, 2 runs (24 atoms, spin-polarised): 16 s (80 k-points, 2 steps) and 26 s (48 k-points, 8 steps) on 16 vCPUs (AMD EPYC).", "PBEsol+U single point with band energies, 2 runs (24 atoms, 150 k-points, spin-polarised): 25 s (bands at 37 k-points) and 55 s (bands at 259 k-points) on 16 vCPUs (AMD EPYC).", "PBEsol+U DFPT permittivity and Born charges with their ground state (24 atoms, 100 k-points, further k-points of its own for the field's response, spin-polarised): 2.4 min on 16 vCPUs (AMD EPYC).", "phonopy, phonon spectrum and thermal properties from given force constants (12 atoms): 14 s on 4 vCPUs (Intel Xeon).", "phonopy, phonon density of states from given force constants (12 atoms): 7 s on 4 vCPUs (Intel Xeon).", "phonopy, phonon dispersion from given force constants (12 atoms): 2 s on 4 vCPUs (Intel Xeon).", "Together these used 37 vCPU-hours."]}}